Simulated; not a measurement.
{"formula": "Zr2RhCu", "space_group": "P2_1/m", "property": "relaxed structure and formation energy", "method": {"name": "r²SCAN", "program": "dft", "known_error": "On alloys and other crystals with few anions or none in our tests, it missed measured formation enthalpies by 0.05 eV per atom and volumes by 1.5% on average. Its competing phases and elements may have used any of our builds. Put on one zero, their energies agreed within 0.13 meV per atom in nine of ten, but about one magnetic run in fifty ended in another state."}, "notes": ["A learned potential took the relaxation's first steps, and DFT finished it. No distortion of lower symmetry was looked for, except any that an order of spins or orbitals brings, so the crystal may be unstable against one.", "The hull is built from a list of measured and predicted phases of these elements, in the same method. Most of those were relaxed by a learned potential and then loosely by DFT, which in a few left the potential's cell as it was.", "In our tests the cohesive energies of 22 transition metals missed by 0.4 eV per atom on average, and a compound carries its elements' errors in proportion.", "The states at the Fermi level are averaged over about 0.1 eV.", "A label such as Zr1 counts that element's sites, in the structure's order.", "The formation energy is relative to ω-Zr (lower in r²SCAN than its usual form), fcc Rh and fcc Cu.", "Our list of phases has no other structure of this formula, so none was compared."], "values": {"formation_energy_eV_per_atom": -0.533, "energy_above_hull_meV_per_atom": 0, "cohesive_energy_eV_per_atom": 5.71, "band_gap_eV": 0.0, "states_at_fermi_level_per_eV_per_atom": 0.55, "unenhanced_sommerfeld_coefficient_mJ_per_K2_per_mol_of_atoms": 1.31, "density_g_per_cm3": 8.1, "volume_Å3_per_atom": 17.88, "magnetic_order": "none", "dimensions_of_bonding": 3, "is_polar": false, "nearest_neighbours_Å": {"Zr–Rh": 2.71, "Rh–Cu": 2.73}, "neighbours": {"Zr1": "3 Rh (2 at 2.71 and 1 at 2.90 Å), 4 Cu (2 at 2.75, 1 at 2.79 and 1 at 2.80 Å) and 8 Zr at 3.29 to 3.62 Å", "Zr2": "4 Rh (2 at 2.75, 1 at 2.82 and 1 at 2.84 Å), 3 Cu (2 at 2.77 and 1 at 2.82 Å) and 8 Zr at 3.29 to 3.61 Å", "Rh": "7 Zr at 2.71 to 2.90 Å and 3 Cu (2 at 2.73 and 1 at 3.25 Å)", "Cu": "3 Rh (2 at 2.73 and 1 at 3.25 Å) and 7 Zr at 2.75 to 2.82 Å"}, "lowest_mixture_of_other_formulas": [{"formula": "ZrRh", "space_group": "Pnma", "share_of_atoms": 0.435, "formation_energy_eV_per_atom": -0.871, "structure_is_from": "the Materials Project"}, {"formula": "Zr7Cu10", "space_group": "Cmce", "share_of_atoms": 0.37, "formation_energy_eV_per_atom": -0.183, "structure_is_from": "the Materials Project"}, {"formula": "Zr4RhCu", "space_group": "P4/nbm", "share_of_atoms": 0.196, "formation_energy_eV_per_atom": -0.377, "structure_is_from": "our own calculations"}], "energy_above_that_mixture_meV_per_atom": -12}, "structure": {"cell": {"a": 5.281, "b": 4.224, "c": 6.646, "beta": 105.15}, "sites": [["Zr", "2e", 0.2122, 0.25, 0.4341], ["Zr", "2e", 0.2257, 0.25, 0.9423], ["Rh", "2e", 0.6756, 0.25, 0.7843], ["Cu", "2e", 0.6646, 0.25, 0.2923]], "relaxed_in": "r²SCAN", "before_relaxation": {"source": "a calculated one from the Alexandria database", "space_group": "P2_1/m", "cell": {"a": 5.291, "b": 4.272, "c": 6.686, "beta": 104.89}, "sites": [["Zr", "2e", 0.2095, 0.25, 0.4347], ["Zr", "2e", 0.2239, 0.25, 0.9423], ["Rh", "2e", 0.6745, 0.25, 0.7835], ["Cu", "2e", 0.6629, 0.25, 0.2909]]}}, "notes_on_the_results": {"notes": ["The relaxed crystal is itself among the listed phases, one from Alexandria.", "No lower state came from starting with parallel or opposed spins."]}, "run_times": {"relaxation_and_ground_state": ["The learned potential PET-MAD, first guess at the structure, which DFT may not use (8 atoms): 19 s on 4 vCPUs (Intel Xeon).", "r²SCAN single point, 9 runs (8 atoms): from 7 s (240 k-points, light settings) to 33 s (240 k-points, spin-polarised, light settings) on 4 vCPUs, summing to 2.6 min.", "r²SCAN single point, 2 runs (16 atoms, 120 k-points, spin-polarised, light settings): 15 to 24 s each on 16 vCPUs.", "r²SCAN relaxation (8 atoms, 294 k-points, 9 steps): 50 s on 4 vCPUs (Intel Xeon Platinum 8488C).", "r²SCAN single point with band energies (8 atoms, 288 k-points, bands at 420 k-points): 20 s on 16 vCPUs (Intel Xeon Platinum 8259CL).", "Together these used 31 vCPU-minutes."]}}